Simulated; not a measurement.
{"material": "amorphous B₅₈N₂₉C₈H₅ at 2.771 g/cm³", "nominal_atomic_percent": {"B": 58.0, "C": 8.0, "H": 5.0, "N": 29.0}, "how_its_cells_were_made": "Learned potentials (NEPs) cooled 6 melts of about 104 atoms (starting temperature 3800 to 4000 K) at 8.4 to 35 K/ps, at the stated density. Of several coolings of each, the amorphous one of lowest energy was annealed by the learned potential PET-MAD. The amorphous ones were 6 from NEP89. VASP, in r²SCAN+rVV10 without spin, then relaxed each glass's atoms at 0 K. Springs hindered gas molecules from forming while it was hot. The density is an input. So fast a quench leaves far more dangling bonds than a real film has, and the composition may really crystallise or unmix.", "cell": "Number 1 of 6. One cell's values scatter about the glass's.", "atoms_in_the_cell": {"B": 59, "C": 8, "H": 5, "N": 30}, "structure": {"method": "A learned potential's quench, last relaxed in r²SCAN+rVV10 by our DFT code.", "cubic_cell_side_angstrom": 8.856, "positions_angstrom": {"B": [[7.88, 8.59, 0.59], [1.25, 2.25, 4.06], [6.39, 4.52, 6.08], [6.89, 5.02, 1.54], [7.49, 1.88, 7.99], [7.87, 3.04, 0.48], [7.75, 0.87, 2.39], [0.81, 4.92, 0.65], [4.51, 1.85, 7.02], [0.51, 0.07, 7.56], [0.54, 7.09, 8.26], [7.07, 5.42, 4.14], [6.17, 1.62, 1.25], [5.81, 7.28, 5.28], [7.96, 3.14, 3.18], [8.38, 2.71, 5.9], [8.6, 6.33, 4.36], [1.17, 4.72, 3.27], [3.17, 3.11, 3.49], [2.63, 1.73, 7.53], [4.18, 6.05, 0.45], [2.73, 3.36, 8.47], [7.82, 5.22, 7.9], [2.02, 7.29, 7.45], [5.58, 6.28, 1.47], [4.55, 7.51, 7.32], [0.94, 5.94, 5.73], [5.27, 4.88, 8.01], [8.77, 8.79, 3.54], [8.18, 8.77, 5.34], [2.84, 5.63, 7.34], [3.87, 1.78, 2.66], [5.52, 3.76, 2.53], [1.16, 2.79, 1.69], [4.64, 5.0, 4.6], [6.0, 1.71, 6.12], [3.19, 2.01, 6.03], [8.13, 6.73, 5.9], [1.8, 0.95, 0.82], [3.81, 2.07, 8.73], [5.6, 8.13, 0.8], [2.58, 6.2, 2.29], [4.32, 3.61, 6.77], [6.84, 8.36, 7.41], [5.11, 3.19, 8.5], [5.11, 4.65, 0.94], [4.22, 8.12, 2.84], [0.67, 1.07, 2.02], [5.27, 6.83, 3.02], [3.25, 7.0, 5.03], [1.97, 3.24, 6.35], [0.17, 6.8, 1.99], [3.96, 5.18, 2.25], [0.52, 2.61, 8.16], [3.17, 8.05, 0.52], [1.84, 6.08, 8.66], [7.56, 1.08, 4.2], [2.52, 8.78, 3.58], [4.84, 0.29, 4.77]], "C": [[7.03, 4.33, 3.01], [6.72, 0.21, 1.44], [4.48, 7.84, 5.68], [2.86, 7.28, 3.48], [8.07, 4.65, 0.44], [8.42, 2.37, 1.89], [3.44, 1.15, 1.17], [1.27, 0.77, 3.49]], "H": [[1.23, 0.56, 5.58], [7.32, 4.54, 5.27], [5.78, 1.88, 3.25], [3.64, 5.63, 4.96], [3.27, 0.17, 7.44]], "N": [[2.51, 2.71, 4.96], [3.19, 8.12, 7.89], [5.69, 8.08, 8.11], [3.9, 0.57, 3.66], [4.2, 8.61, 1.33], [0.58, 3.12, 6.74], [8.69, 7.41, 0.7], [5.1, 4.14, 5.67], [8.69, 7.35, 3.25], [6.46, 2.45, 0.08], [1.03, 5.56, 2.07], [5.78, 6.17, 4.3], [0.45, 0.19, 6.1], [2.21, 6.59, 6.12], [2.89, 4.15, 7.15], [0.79, 5.18, 4.53], [6.55, 5.12, 7.32], [2.77, 6.71, 0.86], [1.45, 3.46, 0.37], [7.21, 2.31, 6.61], [1.68, 3.35, 2.97], [6.1, 1.11, 4.81], [7.92, 0.32, 8.07], [1.38, 1.18, 8.21], [8.74, 6.08, 7.05], [8.49, 2.46, 4.44], [4.29, 4.25, 3.36], [7.11, 7.83, 5.98], [4.27, 6.01, 7.77], [5.4, 2.25, 2.37]]}}, "density": {"method": "It's an input.", "g_per_cm3": 2.77}, "pressure": {"method": "The static pressure at that density, in r²SCAN+rVV10 by our DFT code.", "known_error": "It was within 1.5 GPa of VASP's in 19 films. It depends on the quench, and isn't a prediction of a deposited film's stress.", "gpa": 6.5}, "thermal_conductivity": {"method": "Calculated by the harmonic theory of Allen and Feldman, in r²SCAN+rVV10 without spin, by our plane-wave PAW DFT code. That relaxed the cell's atoms again at its volume, to 0.003 eV/Å, and found its force constants by perturbation theory, at 500 eV and the k-point (¼, ¼, ¼). They were interpolated to 4×4×4 wavevectors, with the long-ranged forces of the Born charges. A mode's diffusivity sums its couplings to the others by the heat flux, and we gave that sum's delta function a Gaussian's standard deviation of 2.4 meV, which is four spacings of the lower half of the modes. The modes have Bose–Einstein statistics, and the structure is frozen at every temperature. Anharmonicity, the long free paths of sound waves, any electrons' heat and a film's interfaces are left out.", "known_error": "It failed its check, and can read far too low. For 17 films of silicon nitride, silicon and carbon at room temperature, it gave a median 0.7 of the measured value, and 0.4 to 1.0 for eight in ten. It told them apart no better than one constant does. Hydrogenated silicon came out at a third of the measured value, and a bulk diamond-like carbon at under a tenth. Three carbon films read 0.8 to 1.5 at room temperature, and 0.4 to 0.9 at 100 K.", "cautions": ["Some of these results are doubtful; see the notes after them."], "at_300_k_w_per_m_k": 1.91, "along_x_y_and_z_at_300_k_w_per_m_k": [2.02, 1.58, 2.13], "by_temperature_w_per_m_k": {"100 K": 0.488, "150 K": 0.903, "200 K": 1.3, "250 K": 1.64, "300 K": 1.91, "400 K": 2.3, "500 K": 2.55, "600 K": 2.7}, "notes_on_the_results": {"cautions": ["In this cell, halving or doubling the Gaussian changes the value at 300 K by 13%.", "In this cell, halving or doubling the Gaussian changes the value at 100 K by 39%."]}}, "dielectric_response": {"method": "Perturbation theory in r²SCAN+rVV10 by our DFT code, on a shifted 2×2×2 mesh, with the ions' part from the harmonic modes at Γ. One soft mode can dominate that part in a cell.", "known_error": "These weren't checked against measurements, and defect levels in a quenched cell's gap can inflate them. In 16 cells the electronic constant was a median 7% above that of a method in VASP, and the static one 11%.", "electronic_dielectric_constant": 12.3, "static_dielectric_constant": 17.8, "mean_born_charges_e": {"B": 1.39, "C": -2.04, "H": 0.13, "N": -2.22}}, "run_times": ["r²SCAN+rVV10 relaxation, perturbation theory with a field and Allen–Feldman sums in our DFT code (102 atoms): 332 s on 16 vCPUs (AMD EPYC)."]}